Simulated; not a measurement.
{"formula": "In2SiS3", "space_group": "P-1", "property": "band gap under pressure", "method": {"name": "r²SCAN+rVV10, from cells of slightly less and more volume with the shape and atoms relaxed, at 0 K", "program": "dft", "known_error": "In our tests of r²SCAN on nine mostly stiff crystals without moments, the gap's dE/d ln V was on average 1.0 eV from the measured one and its dE/dP 7 meV per GPa, though a soft crystal's error per GPa can be many times that."}, "notes": ["Its molecules, chains or layers are only weakly bound to one another, so the modulus, and any slope per GPa, is rough.", "The remaining notes are on the crystal's structure and ground state.", "The gap in r²SCAN+rVV10 is typically 20 to 30% too narrow, by our tests."], "caution": "The crystal's structure or ground state is in some doubt; see the notes after the results.", "structure": {"cell": {"a": 6.272, "b": 6.607, "c": 8.201, "alpha": 113.68, "beta": 93.75, "gamma": 101.52}, "sites": [["In", "2i", -0.0137, 0.1159, 0.3459], ["In", "2i", 0.2857, 0.738, 0.097], ["Si", "2i", 0.4506, 0.5716, 0.6821], ["S", "2i", 0.1219, 0.517, 0.724], ["S", "2i", 0.3246, 0.2708, 0.0784], ["S", "2i", 0.4984, 0.7499, 0.5097]], "relaxed_in": "r²SCAN+rVV10", "starting_structure": "a calculated one from the Alexandria database"}, "values": {"gap_slope_with_pressure_meV_per_GPa": -162, "gap_slope_with_log_volume_eV": 2.92, "least_direct_gap_slope_with_log_volume_eV": 2.24, "hydrostatic_bulk_modulus_GPa": 18.0}, "ground_state": {"method": "r²SCAN+rVV10", "program": "dft", "energy_above_hull_meV_per_atom": 90, "band_gap_eV": 1.49, "magnetic_order": "none"}, "notes_on_the_results": {"notes": ["With 2% less and more volume (steps of 0.02 in ln V), and the shape and atoms relaxed, the pressure changes by +0.39 and −0.33 GPa, which is a bulk modulus of 18.0 GPa. Each 1% of volume changes a by 0.40%, b by 0.33% and c by 0.20%, and the angles too.", "The r²SCAN+rVV10 gap changes by −56 meV when squeezed and by +61 meV when stretched, so dE/d ln V is 2.92 eV and dE/dP is −162.2 meV per GPa.", "The least direct gap changes by −43 meV when squeezed and by +47 meV when stretched, so its dE/d ln V is 2.24 eV and its dE/dP is −124.4 meV per GPa.", "The remaining notes are on the crystal's structure and ground state.", "Another structure of this formula, one built by analogy with a form of Tl₂SiS₃, in space group P-1 too but with its atoms arranged differently, lies 6 meV per atom below the crystal."]}, "run_times": {"this_property": ["r²SCAN+rVV10 relaxation in a fixed cell, 11 runs (12 atoms, 144 k-points): from 16 s (4 steps) to 46 s (7 steps) on 16 vCPUs, summing to 4.5 min.", "r²SCAN+rVV10 single point with band energies, 3 runs (12 atoms, 36 k-points): from 5 s (bands at 99 k-points) to 9 s (bands at 87 k-points) on 16 vCPUs, summing to 22 s.", "Together these used 78 vCPU-minutes."]}}